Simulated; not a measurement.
{"formula": "LaErPdTe3", "space_group": "P2_1/m", "property": "band gap", "method": {"name": "HSE06, without phonons or spin–orbit coupling", "program": "our DFT code", "known_error": "We have no test on a narrow gap among heavy atoms with 4f electrons in the core, and in our tests on 56 compounds of Tl, Pb or Bi, HSE06 without spin–orbit coupling missed the measured gap by 0.5 eV on average, and was usually too wide."}, "notes": ["Spin–orbit coupling, which is left out, may narrow or close this gap.", "In our tests on 257 tellurides, it took 0.2 eV off the gap in the median, and up to 0.6.", "HSE06's band edges were sought on its k-mesh, at points where the ground state's bands lie at or near their edges, and where its own levels pointed to a narrower gap. So a place that symmetry doesn't fix is usually taken from those bands, and is only rough.", "Real 4f levels can lie within the gap, and absorb light below it.", "Coordinates of k are in the reciprocal axes of the conventional cell.", "The remaining notes are on the crystal's structure and ground state.", "Er is calculated as trivalent, with its 4f electrons held in the core, so their moment and levels are left out. Its PAW file is pslibrary's, regenerated with an added f projector that was set by agreement with VASP.", "The ground state's values with spin–orbit coupling are our DFT code's without it, plus the changes that VASP finds in r²SCAN, since our DFT code can't add it with our PAW files that hold 4f electrons in the core."], "caution": "The crystal's structure or ground state is in some doubt; see the notes after the results.", "values": {"band_gap_eV": 0.09, "gap_type": "indirect", "valence_top_at": "Γ", "conduction_bottom_at": "zone-boundary point k = (0, 0, 0.5)", "least_direct_gap_eV": 0.25, "least_direct_gap_at": "near k = (0.03, 0, 0.24)", "band_gap_with_spin_orbit_eV": null}, "structure": {"cell": {"a": 8.136, "b": 4.266, "c": 10.17, "beta": 103.11}, "sites": [["La", "2e", 0.2086, 0.25, 0.2961], ["Er", "2e", 0.6866, 0.25, 0.1749], ["Pd", "2e", 0.0823, 0.25, 0.5944], ["Te", "2e", 0.0683, 0.25, 0.8578], ["Te", "2e", 0.5865, 0.25, 0.8578], ["Te", "2e", 0.7233, 0.25, 0.467]], "relaxed_in": "r²SCAN+rVV10", "starting_structure": "a calculated one from the Alexandria database"}, "ground_state": {"method": "r²SCAN+rVV10", "program": "our DFT code", "energy_above_hull_meV_per_atom": 5, "band_gap_eV": 0.0, "band_gap_with_spin_orbit_eV": 0.0, "magnetic_order_without_4f_moments": "none"}, "notes_on_the_results": {"notes": ["The gap with spin–orbit coupling isn't calculated, since our PAW files with 4f electrons in the core are only scalar-relativistic. The change that VASP finds in the ground state's gap can't stand in for it, since that gap is closed or may be inverted.", "The remaining notes are on the crystal's structure and ground state.", "The ground state's bands, in r²SCAN+rVV10, touch or overlap only slightly, and that functional can close a real gap."]}, "run_times": {"this_property": ["Our DFT code, HSE06 single point with band energies, 6 runs (12 atoms, 48 k-points): from 4.3 min to 9.6 min (both of those: bands at 10 k-points) on 16 vCPUs, summing to 34 min.", "Our DFT code, HSE06 single point (12 atoms, 48 k-points): 5.2 min on 16 vCPUs (Intel Xeon).", "Together these used 10 vCPU-hours."]}}